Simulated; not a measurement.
{"material": "amorphous Al₆₇La₂₂Hf₁₁ oxide", "family": "amorphous high-κ oxides", "design": {"base": "Al", "second": "La", "second_percent": 22, "third": "Hf", "third_percent": 11, "fourth": null, "fourth_percent": 0, "nitrogen": 0}, "nominal_atomic_percent": {"Al": 26.22, "Hf": 4.31, "La": 8.61, "O": 60.86}, "method": "One cell of this glass, which learned potentials quenched from the melt and DFT then relaxed. One cell's values scatter about the glass's. Springs kept the hot anions from pairing. So fast a quench leaves more disorder than a real glass has, and the composition may really crystallise or unmix. VASP then calculated the cells in r²SCAN+rVV10 at one k-point, without spin. A cell counts as relaxed if no force is over 0.15 eV/Å. A learned potential proposes how the ions follow a strain or a field, and directions in which it slides are pinned. That can leave one cell's modulus a fifth too high. The moduli are Voigt's averages, an upper bound. Neighbours are counted within 1.32 times the cation's usual distance to its three nearest anions, and their means are over the cations. The mean bond length averages each kind of bond's median. The formation energy is from the elements' crystals and molecules, whose runs had their own cutoff and k-meshes, with no correction. The electrons' responses are plain r²SCAN's. The spectrum is of independent electrons on a finer mesh, with the empty bands raised by HSE06's shift. Tauc's line is fitted where α is 30,000 to 200,000 per cm, and no gap is given where it ends well below the cells' lowest transitions. The index is at 633 nm, from ε∞ in a finite field, with that spectrum's dispersion.", "check_against_measurements": {"summary": "Against measurements on dense films and bulk glasses of oxides and oxynitrides, this method's mean error, and its root-mean-square error in a change, were: density 1% low and 5% (45 cases); Young's modulus 18% low and 21% (29 cases); index 1% high and 3% (34 cases); dielectric constant κ 3% low and 37% (76 cases); Tauc gap 13% low and 23% (31 cases, and 1 with no value). Over amorphous materials of all sorts, they were 1% high and 2% for 50 bond lengths, and 1% high and 13% for 53 coordination numbers. No formation energy or thermal conductivity was compared.", "properties": {"density": {"bar": "met", "least_change_taken_as_resolved": "12%"}, "Young's modulus": {"bar": "missed, with an error in a change of 21% (23% among films), against a bar of 11% and 64% for predicting no change", "least_change_taken_as_resolved": "26%"}, "refractive index": {"bar": "missed, with an error in a change of 4.1% among films, against a bar of 3.5% and 19% for predicting no change", "least_change_taken_as_resolved": "7%"}, "dielectric constant κ": {"bar": "missed, with an error in a change of 37% (45% among films), against a bar of 15% and 90% for predicting no change", "least_change_taken_as_resolved": "57%"}, "Tauc gap": {"bar": "missed, with an error in a change of 23%, against a bar of 9% and 39% for predicting no change", "least_change_taken_as_resolved": "26%"}, "mean bond length": {"bar": "missed, with an error in a change of 2.7% among films, against a bar of 2% and 22% for predicting no change", "least_change_taken_as_resolved": "4%"}, "mean coordination number": {"bar": "missed, with an error in a change of 13% (15% among films), against a bar of 10% and 69% for predicting no change", "least_change_taken_as_resolved": "17%"}}}, "atoms_in_the_cell": {"Al": 26, "Hf": 5, "La": 8, "O": 61}, "density_g_per_cm3": 4.906, "youngs_modulus_gpa": 125.969, "mean_coordination": 5.231, "mean_bond_length_angstrom": 2.047, "formation_energy_ev_per_atom": -3.43, "static_dielectric_constant": 13.182, "refractive_index": 1.82, "tauc_gap_ev": 6.181, "bulk_modulus_gpa": 107.996, "shear_modulus_gpa": 48.242, "electronic_dielectric_constant": 3.25, "hse06_gap_between_levels_at_gamma_ev": 5.757, "failures": [], "structure_from_the_learned_potential": {"cubic_cell_side_angstrom": 10.783, "positions_angstrom": {"Al": [[9.822, 10.555, 5.157], [8.759, 0.968, 8.863], [7.703, 2.049, 6.09], [7.795, 9.943, 10.455], [4.614, 9.112, 10.233], [3.91, 5.74, 3.846], [6.018, 10.16, 1.939], [1.872, 4.113, 2.878], [9.426, 2.228, 0.699], [3.209, 9.628, 7.56], [9.63, 7.843, 3.843], [6.335, 2.432, 3.237], [4.54, 6.418, 6.196], [6.485, 7.864, 3.718], [4.771, 3.492, 0.717], [4.959, 3.209, 5.898], [2.221, 6.426, 7.962], [8.294, 7.862, 1.316], [0.327, 6.952, 10.063], [1.549, 3.207, 0.423], [1.887, 8.941, 0.759], [8.665, 6.657, 9.544], [9.712, 5.416, 1.745], [1.057, 1.303, 9.087], [6.313, 5.399, 1.865], [10.155, 10.363, 2.066]], "Hf": [[3.206, 6.047, 0.538], [4.912, 0.184, 4.531], [9.614, 2.935, 3.611], [0.397, 5.375, 5.157], [2.937, 0.743, 1.791]], "La": [[0.033, 9.228, 7.807], [2.151, 8.922, 4.242], [1.896, 1.667, 5.912], [6.816, 9.259, 6.847], [5.719, 5.134, 8.889], [10.117, 4.102, 8.267], [7.574, 5.292, 5.451], [4.25, 1.436, 9.228]], "O": [[6.042, 10.033, 0.154], [4.46, 1.755, 1.083], [8.937, 9.658, 1.01], [0.967, 2.548, 7.85], [6.501, 0.709, 5.946], [1.808, 6.129, 9.68], [5.904, 9.178, 4.665], [10.727, 2.807, 10.411], [3.252, 9.95, 0.233], [6.149, 6.859, 6.668], [7.847, 7.992, 10.323], [4.685, 4.865, 5.256], [8.31, 1.232, 10.559], [8.033, 7.428, 4.441], [5.231, 5.363, 0.48], [4.673, 9.7, 8.553], [3.551, 4.851, 2.328], [0.737, 10.368, 5.638], [9.583, 4.391, 6.048], [9.692, 5.108, 3.601], [3.739, 7.251, 4.874], [9.843, 5.923, 10.724], [2.132, 1.563, 10.461], [10.392, 0.358, 9.022], [7.941, 5.418, 8.615], [9.801, 9.635, 3.643], [2.853, 0.637, 3.872], [1.061, 5.503, 7.037], [9.304, 1.437, 5.094], [2.147, 5.328, 4.189], [6.54, 3.459, 6.617], [6.096, 3.652, 2.035], [7.868, 10.241, 8.743], [5.669, 6.313, 3.276], [1.976, 2.529, 2.048], [2.245, 8.154, 7.515], [4.252, 7.431, 10.266], [3.692, 10.113, 5.946], [0.195, 7.383, 4.863], [9.913, 1.326, 2.191], [8.591, 2.16, 7.655], [5.539, 3.128, 9.875], [0.733, 3.317, 4.255], [0.722, 8.598, 10.331], [4.401, 10.07, 2.634], [3.815, 5.861, 7.658], [3.106, 4.011, 10.71], [9.022, 9.571, 6.329], [6.879, 8.602, 2.183], [7.853, 6.081, 1.539], [9.831, 7.37, 2.159], [9.091, 3.632, 1.695], [3.882, 2.41, 7.001], [2.41, 7.533, 1.678], [1.158, 10.104, 1.91], [7.639, 3.067, 4.285], [2.157, 0.142, 8.13], [4.971, 2.304, 4.37], [6.553, 0.726, 2.916], [10.076, 7.144, 8.596], [0.885, 4.755, 1.5]]}}, "structure_relaxed_by_dft": {"cubic_cell_side_angstrom": 10.761, "positions_angstrom": {"Al": [[9.776, 10.512, 5.147], [8.724, 0.985, 8.855], [7.7, 2.067, 6.085], [7.769, 9.952, 10.44], [4.607, 9.09, 10.211], [3.924, 5.722, 3.831], [6.002, 10.132, 1.949], [1.878, 4.099, 2.872], [9.389, 2.223, 0.726], [3.201, 9.607, 7.545], [9.619, 7.794, 3.819], [6.328, 2.434, 3.228], [4.516, 6.421, 6.184], [6.483, 7.848, 3.709], [4.776, 3.484, 0.706], [4.955, 3.214, 5.883], [2.213, 6.397, 7.95], [8.282, 7.845, 1.284], [0.323, 6.92, 10.055], [1.54, 3.192, 0.428], [1.879, 8.921, 0.761], [8.65, 6.645, 9.473], [9.686, 5.406, 1.731], [1.044, 1.283, 9.088], [6.311, 5.39, 1.862], [10.127, 10.337, 2.068]], "Hf": [[3.196, 6.023, 0.535], [4.895, 0.206, 4.519], [9.583, 2.948, 3.632], [0.416, 5.346, 5.138], [2.93, 0.74, 1.781]], "La": [[0.032, 9.203, 7.798], [2.154, 8.911, 4.234], [1.863, 1.662, 5.896], [6.755, 9.284, 6.841], [5.703, 5.189, 8.885], [10.132, 4.102, 8.257], [7.574, 5.313, 5.545], [4.227, 1.47, 9.198]], "O": [[6.02, 10.007, 0.167], [4.457, 1.754, 1.069], [8.93, 9.629, 0.99], [0.991, 2.545, 7.87], [6.475, 0.74, 5.938], [1.799, 6.094, 9.663], [5.902, 9.18, 4.631], [10.691, 2.785, 10.4], [3.246, 9.92, 0.233], [6.105, 6.898, 6.692], [7.836, 7.973, 10.265], [4.722, 4.877, 5.25], [8.281, 1.22, 10.56], [8.023, 7.387, 4.43], [5.218, 5.35, 0.484], [4.665, 9.696, 8.535], [3.547, 4.838, 2.315], [0.72, 10.339, 5.625], [9.59, 4.315, 6.007], [9.689, 5.111, 3.592], [3.727, 7.238, 4.848], [9.802, 5.873, 10.664], [2.111, 1.535, 10.464], [10.349, 0.352, 9.009], [7.927, 5.447, 8.477], [9.767, 9.591, 3.633], [2.848, 0.647, 3.876], [1.06, 5.472, 7.021], [9.279, 1.426, 5.098], [2.186, 5.264, 4.217], [6.523, 3.458, 6.628], [6.098, 3.646, 2.019], [7.804, 10.259, 8.727], [5.656, 6.31, 3.257], [1.974, 2.522, 2.05], [2.251, 8.122, 7.491], [4.243, 7.402, 10.21], [3.694, 10.081, 5.935], [0.218, 7.351, 4.832], [9.883, 1.321, 2.212], [8.586, 2.184, 7.653], [5.54, 3.145, 9.832], [0.74, 3.293, 4.248], [0.717, 8.566, 10.309], [4.378, 10.051, 2.629], [3.798, 5.811, 7.632], [3.098, 3.985, 10.681], [8.987, 9.532, 6.332], [6.878, 8.581, 2.174], [7.842, 6.067, 1.511], [9.821, 7.342, 2.125], [9.065, 3.631, 1.71], [3.866, 2.394, 6.959], [2.413, 7.512, 1.676], [1.152, 10.084, 1.91], [7.61, 3.072, 4.302], [2.132, 0.125, 8.124], [4.953, 2.326, 4.346], [6.534, 0.728, 2.918], [10.09, 7.104, 8.555], [0.883, 4.752, 1.496]]}}, "run_times": ["melt and quench on the learned potential PET-MAD-S 1.6 (with VASP's single points, to correct its pressure), 6 runs (97 to 102 atoms): 4,336 to 7,341 s each on 4 vCPUs (AMD EPYC, Intel Xeon).", "r²SCAN+rVV10 relaxation in VASP, 6 runs (97 to 102 atoms): 245 to 1,896 s each on 16 vCPUs (AMD EPYC, Intel Xeon).", "r²SCAN response to a field in VASP, 4 runs (100 to 102 atoms): 1,303 to 4,346 s each on 16 vCPUs (AMD EPYC, Intel Xeon).", "r²SCAN+rVV10 force constants in VASP, 4 runs (100 to 102 atoms): 535 to 1,073 s each on 16 vCPUs (AMD EPYC, Intel Xeon).", "r²SCAN+rVV10 elastic constants in VASP, 6 runs (97 to 102 atoms): 782 to 1,223 s each on 16 vCPUs (AMD EPYC, Intel Xeon).", "HSE06 levels in VASP, 4 runs (100 to 102 atoms): 141 to 274 s each on 16 vCPUs (AMD EPYC, Intel Xeon).", "r²SCAN optical spectrum in VASP, 4 runs (100 to 102 atoms): 877 to 1,233 s each on 16 vCPUs (AMD EPYC, Intel Xeon)."]}